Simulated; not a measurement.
{"formula": "AgCd2AlSe4", "space_group": "I-42m", "property": "vacancy", "of": {"defect": "Ag vacancy", "charge": 0}, "method": {"name": "r²SCAN+rVV10 supercell, relaxed in a fixed cell", "program": "dft", "known_error": "In 25 pure metals the vacancy's energy was 0.3 eV from the measured one on average and up to 1.1 eV off, and five vacancies other than O's in compounds with a gap were 0.2 to 1.1 eV too low; no alloy or metallic compound was checked, and of magnetic compounds only two oxides, whose O vacancies were 0.3 and 0.9 eV too high."}, "notes": ["It is in a supercell of 64 atoms that repeats every 12.1 Å.", "In the compound the chemical potential of Ag is at most its element's, and wherever it is lower, the vacancy costs less by as much.", "This functional tends to spread holes that may really be localised, with a distortion and a deep level, and no starting structure was made to localise a single one.", "Only the neutral defect was calculated, though in a crystal with a gap a charged one may cost less.", "The remaining notes are on the crystal's structure and ground state.", "r²SCAN+rVV10 puts Cu's and Ag's filled d levels too high, so such a compound's gap is typically 0.6 to 1.1 eV too narrow, and can close."], "caution": "Some of these results are doubtful; see the notes after them.", "structure": {"cell": {"a": 6.048, "c": 11.497}, "sites": [["Ag", "2a", 0, 0, 0], ["Cd", "4d", 0, 0.5, 0.25], ["Al", "2b", 0, 0, 0.5], ["Se", "8i", 0.2317, 0.2317, 0.3836]], "relaxed_in": "r²SCAN+rVV10", "starting_structure": "a calculated one, made by putting other elements into a structure from the Materials Project or the Crystallography Open Database and relaxing it with the learned potential PET-OMat"}, "values": {"formation_energy_with_its_atom_put_in_its_element_eV": 1.03, "the_same_with_no_atom_moved_eV": 1.32, "element_as": "fcc Ag (space group Fm-3m)", "change_of_net_moment_muB": null}, "ground_state": {"method": "r²SCAN+rVV10", "program": "dft", "energy_above_hull_meV_per_atom": 0, "magnetic_order": "none"}, "notes_on_the_results": {"notes": ["Relaxing moves the nearest atoms: 4 Se by 0.19 Å inwards.", "It has no moment in this cell, where both spins share an odd number of electrons equally, though a lone vacancy would have at least one unpaired. The crystal's gap in r²SCAN+rVV10 is 1.29 eV, and the vacancy leaves 1.0 holes in the valence band or near it. Electrons or holes crowd the band of so small a cell, and an estimate of that, 0.10 eV, has been taken off the energy. Even so, the vacancy's energy can lie 0.5 eV from a lone one's.", "A learned potential (PET-OMat) gave DFT its first guess, and found no other low minimum by pushing the atoms around this vacancy."]}, "run_times": {"this_property": ["The learned potential PET-OMat, relaxations of a supercell with a vacancy (63 atoms, 1 defect position): 33 s on 16 vCPUs (AMD EPYC).", "r²SCAN+rVV10 relaxation in a fixed cell, 2 runs (9 k-points): 49 s (64 atoms, 4 steps) and 61 s (63 atoms, 5 steps) on 16 vCPUs (Intel Xeon).", "r²SCAN+rVV10 single point, 4 runs (63 atoms): from 45 s (16 k-points) to 85 s (9 k-points, spin-polarised) on 16 vCPUs (Intel Xeon), summing to 4.3 min.", "r²SCAN+rVV10 single point, 2 runs (8 atoms): 8 s (72 k-points) and 12 s (128 k-points) on 4 vCPUs (Intel Xeon 6975P-C).", "Together these used 1.8 vCPU-hours.", "Its runs, timed or not, include those on the perfect crystal, but not any shared ones behind its element's energy."]}}